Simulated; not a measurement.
{"formula": "Mg4CdS5", "space_group": "I-4m2", "property": "surface energy and band edges", "of": {"face": "(1 0 1)", "terminations": ["Mg, with S at 0.20 Å, Mg at 0.78 Å, S at 0.98 Å and Cd at 1.59 Å beneath it as cut", "S, with Mg at 0.19 Å, S at 0.78 Å, Mg at 0.98 Å, S at 1.57 Å and Cd at 1.78 Å beneath it as cut"]}, "method": {"name": "r²SCAN on a slab", "program": "dft"}, "notes": ["The cut breaks 6.9 Mg–S (2.45 to 2.46 Å) and 1.7 Cd–S (2.54 Å) bonds per nm², for the two new faces together.", "The slab's two sides differ, so its energy and stress are their means, and any pair of numbers is in the order of the terminations.", "The slab is bare and stoichiometric. A learned potential (PET-OMat) chose its cut.", "The remaining notes are on the crystal's structure and ground state.", "The gap in r²SCAN is typically 20 to 30% too narrow, by our tests."], "caution": "Some of these results are doubtful; see the notes after them.", "structure": {"cell": {"a": 4.037, "c": 28.479}, "sites": [["Mg", "4e", 0, 0, 0.2009], ["Mg", "4e", 0, 0, 0.3974], ["Cd", "2a", 0, 0, 0], ["S", "2c", 0, 0.5, 0.25], ["S", "4f", 0, 0.5, 0.054], ["S", "4f", 0, 0.5, 0.6518]], "relaxed_in": "r²SCAN", "starting_structure": "a calculated one, made by putting other elements into a structure from the Materials Project or the Crystallography Open Database and relaxing it with the learned potential PET-OMat", "slab": {"atoms": 50, "thickness_A": 20.0, "surface_cell": {"a": 4.04, "b": 14.52, "gamma": 98.0}}}, "values": {"mean_surface_energy_J_per_m2": null, "ionisation_energy_eV": null, "electron_affinity_eV": null}, "ground_state": {"method": "r²SCAN", "program": "dft", "energy_above_hull_meV_per_atom": 27, "magnetic_order": "none"}, "notes_on_the_results": {"notes": ["As cut, the slab has an electric field inside, from a polar cut or from charge that passes between its sides, and it wasn't relaxed. Another termination of this face needn't have one. Such a field tilts a slab's levels, and makes its energy depend on its thickness. So its figures are unreliable, and none is given as a value.", "The remaining notes are on the crystal's structure and ground state.", "Another structure of this formula, one from Alexandria in space group P3m1, lies 6 meV per atom below the crystal."], "on_the_method": {"known_error": "None applies, since it gives no value."}}, "run_times": {"this_property": ["The learned potential PET-OMat, first guess at the structure, which DFT may not use (10 atoms): 15 s on 4 vCPUs (Intel Xeon).", "The learned potential PET-OMat, screening and relaxations of candidate slabs, 4 runs (at most 128 atoms): from 41 s (1 face) to 11 min (14 faces) on 16 vCPUs, summing to 14 min.", "r²SCAN relaxation in a fixed cell, 6 runs (cell with vacuum): from 9 s (20 atoms, 9 k-points, 3 steps) to 78 s (90 atoms, 4 k-points, 5 steps) on 16 vCPUs (AMD EPYC), summing to 3.9 min.", "r²SCAN single point, 11 runs: from 19 s (60 atoms, 3 k-points, cell with vacuum) to 2.6 min (50 atoms, 56 k-points, cell with vacuum) on 16 vCPUs (AMD EPYC), summing to 10 min.", "r²SCAN single point, 7 runs: from 10 s (10 atoms, 48 k-points) to 58 s (60 atoms, 3 k-points, cell with vacuum) on 4 vCPUs (AMD EPYC), summing to 2.5 min.", "r²SCAN single point with band energies, 3 runs (cell with vacuum): from 46 s (40 atoms, 16 k-points, bands at 28 k-points) to 3.0 min (90 atoms, 5 k-points, bands at 15 k-points) on 16 vCPUs (AMD EPYC), summing to 6.7 min.", "r²SCAN single point with band energies (10 atoms, 25 k-points, bands at 1 k-point): 7 s on 4 vCPUs (AMD EPYC).", "HSE06 single point (10 atoms, 25 k-points): 11 s on 16 vCPUs (AMD EPYC).", "HSE06 single point (60 atoms, 3 k-points, cell with vacuum): 14 min on 32 vCPUs (AMD EPYC).", "HSE06 single point, 2 runs (cell with vacuum): 2.8 min (20 atoms, 9 k-points) and 18 min (60 atoms, 3 k-points) on 16 vCPUs (AMD EPYC).", "Together these used 22 vCPU-hours.", "These runs were for 5 cuts of its faces together."]}}